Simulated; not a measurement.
{"property": "migration barrier of a dopant or an impurity", "host": "HfSiO4", "host_structure": "zircon-type", "guest": "Sn", "defect": "interstitial Sn", "charge": 0, "unpaired_electrons": 0, "choice_of_charge": "A rough first look in r²SCAN tried the charges +4, +2 and 0. This one was taken as the lowest of those over part of the gap. It needn't be the stable one at a given Fermi level.", "definition": "The highest point of the lowest path that was found on which the guest can travel without end in at least one direction, counted from the defect's lowest form (a form is a relaxed local minimum), at a fixed charge and spin. As for diffusion in equilibrium, the path needn't pass through that form, though a guest that starts there has to get out of it first. The guest may take a host atom's site while that atom stays beside it (within 3.3 Å for the lowest form, unless the path has a lower one, and about 4.7 Å on the way, or 0.3 Å more in the larger cell). It leaves out the energy to form the defect, and any trapping at others.", "method": "Plane-wave PAW DFT in our DFT code, on the host's r²SCAN lattice, with the supercell fixed and all atoms free. Forms were relaxed from many starts and joined by climbing-image elastic bands, in r²SCAN at 420 eV, in 96 sites with one mean-value k-point. The search then went on from its low forms and hops in 324 sites with the Γ point. In all it took 93 relaxations and 85 bands in r²SCAN. r²SCAN's barrier is from single points on the deciding structures, at 520 eV with one mean-value k-point. HSE06's adds to each of those the change from r²SCAN to HSE06 in the 96-site cell, where both relaxed the forms and the bands. HSE06 had no search of its own. The barrier has no spin polarisation. Single points at 420 eV, with the searches' k-points, then tested the lowest form and the highest saddle against r²SCAN's triplet and, if that lay under 2.5 eV above, against a start with opposite spins. Warnings about magnetism can come from those. There is no zero-point, thermal, spin–orbit or added dispersion term.", "known_errors": "Against measured barriers of interstitials, r²SCAN missed 13 in covalent semiconductors, mostly silicon, by 0.11 eV on average (at worst 0.75 too low); 5 of H, Li and He in TiO₂, SnO₂ and In₂O₃ by 0.42 eV on average (at worst 1.15 too low); and 10 loosely measured ones, most in nitrides, by 0.43 eV on average (at worst 1.15 too low). HSE06 did about as well. None was of a halogen or in HfO₂, ZrO₂ or Al₂O₃, and a measured barrier can include trapping or be along a harder direction. The search can miss a lower form or path. A second one, with other random starts and twice the effort, moved 3 of 97 barriers by over 0.1 eV. VASP, on the same structures, came within 0.02 eV of 18 r²SCAN barriers of closed-shell defects in hosts with a gap, on average, and 0.11 at worst.", "doubts": ["Some of these results are doubtful; see the notes after them."], "migration_barrier_eV": {"r2SCAN": 0.3, "HSE06": 0.33}, "r2SCAN_barrier_is_for_travel": "along [0 0 1]", "directions": {"about": "These are r²SCAN's as relaxed, and those by extent count from form A. Directions and planes are in the conventional cell, and stand for their equivalents, which together may span more dimensions than one path does. All but the lowest had a lighter search, and so are upper bounds.", "r2SCAN_barriers_by_extent_of_travel_eV": {"along [0 0 1]": 0.3, "in all three dimensions": 1.37}}, "path": {"about": "Structures and energies here are r²SCAN's as relaxed, before the final single points, and energies count from form A. A letter stands for all of a form's copies by symmetry, and a hop may be taken either way. Up to five of the lowest forms are listed, with those on the path. Other atoms than those named may lie well off their sites.", "forms": {"A": {"r2SCAN_energy_eV": 0.0, "is": "Sn between the sites. Nearest to the guest are 3 O at 1.96 to 2.30 Å."}, "B": {"r2SCAN_energy_eV": 0.06, "is": "Sn between the sites, with a displaced Hf atom 2.7 Å from it. Nearest to the guest are 4 O at 2.12 to 2.43 Å."}, "C": {"r2SCAN_energy_eV": 0.15, "is": "Sn 0.4 Å from a site of Hf, with a displaced Hf atom 2.7 Å from it. Nearest to the guest are 4 O at 2.00 to 2.31 Å."}, "D": {"r2SCAN_energy_eV": 0.19, "is": "Sn between the sites. Nearest to the guest are 5 O at 2.18 to 2.61 Å and 1 Si at 2.69 Å."}, "E": {"r2SCAN_energy_eV": 0.28, "is": "Sn between the sites. Nearest to the guest are 1 O at 2.11 Å, 3 O at 2.33 to 2.45 Å and 1 Si at 2.37 Å."}}, "hops": [{"hop": 1, "between": ["D", "D"], "largest_moves": "Sn by 1.5 Å", "r2SCAN_energies_along_it_eV": [0.19, 0.29, 0.3, 0.3, 0.25, 0.19], "is_the_highest": true}], "a_sequence_of_hops_that_repeats": [1], "at_the_highest_saddle": "Nearest to the guest are 2 O at 2.26 Å, 4 O at 2.50 to 2.54 Å and 2 Hf at 2.63 to 2.64 Å.", "r2SCAN_top_of_the_lowest_path_found_that_passes_through_A_as_relaxed_eV": 1.37}, "r2SCAN_as_relaxed_by_sites_in_the_supercell_eV": {"96": 0.42, "324": 0.3, "96, for the larger cell's form and saddle": 0.42}, "structures": {"about": "The cells are the host's r²SCAN ones. The atoms are those within 4.5 Å of the guest, in Å from it, as r²SCAN relaxed them. The saddle needn't lie beside the lowest form.", "space_group": "I4_1/amd (141)", "conventional_cell_ang": [[6.582, 0.0, 0.0], [0.0, 6.582, 0.0], [0.0, 0.0, 5.971]], "supercell_ang": [[-9.872, 9.872, 8.957], [9.872, -9.872, 8.957], [9.872, 9.872, -8.957]], "lowest_form": ["Sn 0.00 0.00 0.00", "O 1.48 0.22 1.26", "O 0.20 -1.71 -1.25", "O 0.09 2.26 -0.39", "O -2.55 0.10 0.58", "O -0.86 -1.07 2.49", "O 1.22 0.89 -2.43", "Si 1.56 -2.36 -0.45", "Hf -2.15 -1.23 -1.51", "Si -2.19 -1.16 1.53", "O 1.28 -2.36 1.17", "O -2.10 0.91 -1.85", "O -0.82 2.09 1.91", "Si 1.33 2.20 -1.47", "O 2.52 -1.20 -1.10", "Hf -2.15 2.18 0.05", "Hf 1.35 2.24 1.65", "O -2.06 -2.34 0.41", "O 2.52 2.21 -0.38", "Hf 1.28 -1.13 2.98", "Hf 1.29 -1.23 -3.07", "O -0.84 -1.12 -3.38", "O 1.27 0.95 3.51", "Si -2.04 2.12 -2.94", "Si -2.03 2.13 3.01", "O -2.05 -3.27 -1.90", "O -2.05 3.34 -1.87", "O 3.35 -1.17 2.62", "O -3.27 2.24 1.96", "O 1.30 3.36 -2.58", "O -3.30 -1.30 2.69", "O -4.17 -1.20 -1.08", "O 3.38 2.19 1.97"], "highest_saddle": ["Sn 0.00 0.00 0.00", "O 1.75 -0.30 -1.40", "O 1.75 0.28 1.41", "O -1.03 2.25 -0.37", "O -1.02 -2.28 0.37", "O -1.85 -0.47 -1.67", "O -1.86 0.45 1.67", "Hf 1.59 1.90 -0.90", "Hf 1.58 -1.92 0.89", "Si -2.11 1.81 0.74", "Si -2.10 -1.83 -0.74", "Si 1.47 1.63 2.24", "Si 1.46 -1.65 -2.24", "O 0.17 1.71 -2.65", "O 0.17 -1.73 2.64", "O 1.45 2.82 1.12", "O 1.45 -2.84 -1.12", "Hf -1.97 1.73 -2.23", "Hf -1.97 -1.76 2.23", "O 0.17 1.65 3.25", "O 0.17 -1.67 -3.25", "O -3.31 1.59 -0.32", "O -3.30 -1.62 0.31", "O 3.55 1.66 -0.38", "O 3.55 -1.68 0.37", "O -2.12 2.89 1.93", "O -2.12 -2.91 -1.93", "O 2.65 1.81 -2.78", "O 2.64 -1.83 2.77", "O 1.31 3.87 -1.18", "O 1.31 -3.89 1.17", "Si 1.35 1.67 -3.76", "Si 1.35 -1.69 3.75", "Hf -1.91 1.64 3.72"]}, "notes_on_the_results": {"doubts": ["The lowest form's or the saddle's largest moves, in the smaller cell and then in HSE06, add up to over 0.8 Å, so HSE06's value is less sure."]}, "warnings_in_any_run_including_those_set_aside": {"cutoff_below_recommended": "The cutoff of 420 eV is below the recommended 500 eV.", "changed_orbitals": "An atom's p, d or f electrons moved to other orbitals or atoms between two SCF runs.", "neb_end_point": "The first end point is at least 0.076 eV higher than another geometry on the same side of the energy maximum, so the barrier from this end point is underestimated.", "neb_electronic_states": "The barrier may be based on energies from two different electronic states.", "lost_moment": "An atom or the cell lost its initial magnetic moment."}, "run_times": ["a first look at one charge, with several r²SCAN relaxations side by side, in our DFT code (97 atoms): 359 s on 16 vCPUs (AMD EPYC).", "a stretch of the search, which is many r²SCAN relaxations and elastic bands, in our DFT code, 6 runs (97 to 325 atoms): 3,050 to 6,525 s each on 16 vCPUs (AMD EPYC).", "r²SCAN single point, in our DFT code, 2 runs (97 atoms): 25 to 30 s each on 16 vCPUs (AMD EPYC).", "r²SCAN single point, at the higher cutoff and on the finer mesh, in our DFT code, 4 runs (325 atoms): 162 to 180 s each on 16 vCPUs (AMD EPYC).", "relaxations in r²SCAN and then in HSE06, in our DFT code, 3 runs (97 atoms): 118 to 135 s each on 16 vCPUs (AMD EPYC).", "elastic bands in r²SCAN and then in HSE06, with their ends' relaxations, in our DFT code (97 atoms): 1,048 s on 16 vCPUs (AMD EPYC).", "HSE06 single point, in our DFT code (97 atoms): 67 s on 16 vCPUs (AMD EPYC).", "r²SCAN single points that test a closed shell against spin-polarised states, in our DFT code (325 atoms): 492 s on 16 vCPUs (AMD EPYC).", "r²SCAN and HSE06 single points that test a closed shell against spin-polarised states, in our DFT code, 2 runs (97 atoms): 296 to 317 s each on 16 vCPUs (AMD EPYC)."]}